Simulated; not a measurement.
{"material": "amorphous Ge₃₁As₁₉Se₅₀", "nominal_atomic_percent": {"As": 19.0, "Ge": 31.0, "Se": 50.0}, "how_its_cells_were_made": "A learned potential (a NEP) cooled 6 melts of about 100 atoms (starting temperature 1200 K) at 0.7 K/ps, under 0.3 GPa, and another, PET-MAD, annealed them. VASP, in r²SCAN+rVV10 without spin, then relaxed each glass's atoms and volume at 0 K. The melts were cooled under a load, which was chosen to bring six trial glasses near their measured densities. So fast a quench leaves more disorder than a real glass has, and the composition may really crystallise or unmix.", "cell": "Number 2 of 6. One cell's values scatter about the glass's.", "atoms_in_the_cell": {"As": 20, "Ge": 32, "Se": 52}, "structure": {"method": "A learned potential's quench, last relaxed in r²SCAN+rVV10 by our DFT code.", "cubic_cell_side_angstrom": 14.391, "positions_angstrom": {"As": [[10.0, 5.29, 1.48], [6.3, 12.48, 11.49], [13.92, 11.63, 9.69], [4.25, 11.58, 6.12], [13.12, 10.54, 4.38], [6.97, 2.84, 4.89], [5.38, 8.45, 5.39], [4.67, 6.81, 1.74], [8.72, 0.28, 2.75], [10.1, 11.08, 5.73], [7.17, 10.39, 12.52], [10.87, 9.86, 3.7], [4.6, 3.39, 0.36], [12.84, 12.14, 11.95], [12.44, 11.91, 6.26], [10.91, 6.7, 12.84], [14.03, 12.0, 2.59], [1.03, 13.19, 4.32], [3.76, 9.34, 7.11], [13.33, 6.67, 12.53]], "Ge": [[0.77, 9.2, 5.21], [2.55, 2.6, 13.62], [8.42, 6.41, 3.06], [1.78, 5.54, 0.43], [0.24, 10.64, 12.72], [10.96, 4.01, 12.52], [11.15, 4.87, 4.79], [12.33, 9.99, 7.94], [6.41, 8.2, 0.71], [12.23, 6.47, 1.81], [1.52, 13.66, 12.05], [9.27, 11.67, 12.96], [7.65, 0.62, 7.52], [6.53, 6.94, 11.19], [6.68, 0.52, 4.14], [2.49, 0.99, 7.89], [14.25, 8.53, 13.91], [10.03, 6.3, 10.6], [3.73, 8.29, 3.5], [9.14, 1.66, 13.08], [0.94, 4.93, 8.34], [10.6, 11.63, 1.96], [5.17, 2.77, 6.56], [3.96, 5.03, 9.2], [14.14, 2.77, 5.94], [6.04, 1.47, 14.27], [2.31, 11.09, 4.64], [4.55, 0.34, 2.81], [1.31, 3.35, 2.62], [8.09, 12.06, 9.81], [5.24, 9.98, 9.0], [12.9, 4.67, 8.99]], "Se": [[1.95, 4.62, 12.55], [7.31, 10.67, 8.07], [11.77, 6.72, 8.98], [10.67, 3.5, 2.89], [8.06, 2.02, 1.13], [8.75, 2.38, 6.38], [6.2, 5.46, 3.02], [12.69, 3.27, 10.8], [14.36, 8.63, 7.33], [10.35, 8.97, 6.81], [13.98, 1.91, 3.8], [12.94, 6.22, 4.07], [6.86, 1.48, 12.1], [1.64, 7.28, 4.06], [9.18, 14.05, 9.02], [9.1, 4.18, 10.89], [4.82, 8.54, 10.92], [3.1, 10.36, 2.52], [3.27, 1.75, 5.62], [2.11, 7.88, 14.15], [5.7, 10.35, 0.03], [2.28, 6.72, 9.21], [8.34, 12.48, 1.93], [13.07, 8.69, 1.59], [11.9, 3.55, 6.72], [0.57, 9.64, 10.57], [3.2, 0.93, 12.03], [2.16, 11.84, 13.44], [4.93, 5.1, 7.03], [7.44, 6.78, 13.45], [13.68, 14.23, 12.59], [12.12, 13.44, 2.33], [0.02, 1.18, 7.63], [9.96, 10.96, 10.74], [2.35, 3.21, 9.36], [5.76, 1.59, 8.56], [8.26, 7.64, 9.72], [1.09, 4.72, 6.0], [9.13, 6.02, 5.31], [5.23, 13.82, 0.7], [2.49, 13.64, 2.45], [7.09, 13.39, 5.88], [5.56, 4.76, 10.92], [13.56, 5.23, 0.11], [4.12, 2.75, 2.62], [10.73, 10.37, 14.31], [1.41, 13.15, 9.73], [4.44, 11.93, 10.12], [10.16, 13.9, 13.18], [8.1, 8.65, 2.36], [0.82, 1.93, 0.68], [5.98, 10.67, 4.69]]}}, "density": {"method": "The volume that VASP's r²SCAN+rVV10 gave after the learned potential's quench.", "known_error": "It was about 4% under the measured density in 32 chalcogenide glasses and films.", "g_per_cm3": 4.42}, "thermal_conductivity": {"method": "Calculated by the harmonic theory of Allen and Feldman, in r²SCAN+rVV10 without spin, by our plane-wave PAW DFT code. That relaxed the cell's atoms again at its volume, to 0.003 eV/Å, and found its force constants by perturbation theory, at 300 eV and Γ. They were interpolated to 4×4×4 wavevectors, with the long-ranged forces of the Born charges. A mode's diffusivity sums its couplings to the others by the heat flux, and we gave that sum's delta function a Gaussian's standard deviation of 0.42 meV, which is four spacings of the lower half of the modes. The modes have Bose–Einstein statistics, and the structure is frozen at every temperature. Anharmonicity, the long free paths of sound waves, any electrons' heat and a film's interfaces are left out.", "known_error": "It usually reads low, and it failed its check on changes. For about 35 chalcogenide glasses and films at room temperature, it gave a median of about 0.75 of the measured value, and 0.6 to 1.15 for eight in ten. Most bulk selenides read about 0.7, as did Ge₂Sb₂Te₅, the best-measured film, while one laboratory's films and two Te-rich glasses mostly read high. It followed the changes among bulk Ge–Ga–Se glasses, but among like tellurides it did worse than assuming none. Other temperatures are unchecked, and many such glasses soften or crystallise below 600 K.", "at_300_k_w_per_m_k": 0.156, "along_x_y_and_z_at_300_k_w_per_m_k": [0.175, 0.134, 0.159], "by_temperature_w_per_m_k": {"100 K": 0.138, "150 K": 0.148, "200 K": 0.152, "250 K": 0.154, "300 K": 0.156, "400 K": 0.157, "500 K": 0.158, "600 K": 0.158}}, "dielectric_response": {"method": "Perturbation theory in r²SCAN+rVV10 by our DFT code, on one shifted k-point, with the ions' part from the harmonic modes at Γ. One soft mode can dominate that part in a cell.", "known_error": "These weren't checked against measurements, and defect levels in a quenched cell's gap can inflate them. In 99 chalcogenide cells the electronic constant was a median 6% above that of a method in VASP, and the static one 9%. In this cell, the program warned that the k-points may be too few for this response.", "electronic_dielectric_constant": 8.74, "static_dielectric_constant": 11.9, "mean_born_charges_e": {"As": 0.34, "Ge": 2.15, "Se": -1.45}}, "run_times": ["r²SCAN+rVV10 relaxation, perturbation theory with a field and Allen–Feldman sums in our DFT code (104 atoms): 1,142 s on 16 vCPUs (AMD EPYC)."]}